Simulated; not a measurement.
{"formula": "TiNbGaAl", "space_group": "Pmmm", "property": "orbital make-up of the electronic states", "method": {"name": "r²SCAN, with Löwdin's projections of the states", "program": "our DFT code", "known_error": "In our tests on 61 crystals, our DFT code and VASP agreed within 0.05 eV on a centre and 1 point on a share nine times in ten, but another choice of orbitals often changes a share by 10 to 60% of itself, and typically moves a centre by 0.1 eV, or by 0.3 for an early metal's d and 0.7 for a metal's p."}, "notes": ["Our DFT code projects the states on free atoms' orbitals, made orthogonal by Löwdin's method, and our own script averages over energy, so counts and shares are approximate.", "A shell's centre is the mean energy of the middle 80% of its filled states, over all its element's atoms, and its marks are the means around their 10% and 90% points. Its count includes its share of the bonds, so a formally empty shell has one too.", "Energies are from the Fermi level, and states are counted down to −17 eV. A shell may have gaps between its marks, so its centre is a mean and needn't be a level. Weight in a distant band can pull a mark far out, and the centre too.", "Densities of states are of both spins, and are converged to about 5%, except beside narrow peaks and in dips. Those at the Fermi level are averaged over about 0.1 eV, so beside a steep edge they take in its tail.", "The rest of the states lies in shells that aren't named, such as most elements' outer s, or in no orbital, as between the atoms. Most metals' empty p shells aren't projected on, so their neighbours' counts and shares take in part of that weight."], "values": {"filled_shells": {"Ti 3d": {"electrons_per_atom": 2.9, "centre_eV": -1.65, "lower_mark_eV": -4.4, "upper_mark_eV": -0.3}, "Nb 4d": {"electrons_per_atom": 4.5, "centre_eV": -2.17, "lower_mark_eV": -5.1, "upper_mark_eV": -0.6}, "Ga 4s": {"electrons_per_atom": 1.0, "centre_eV": -7.31, "lower_mark_eV": -9.3, "upper_mark_eV": -3.8}, "Ga 4p": {"electrons_per_atom": 2.4, "centre_eV": -3.32, "lower_mark_eV": -6.7, "upper_mark_eV": -1.1}, "Al 3p": {"electrons_per_atom": 2.2, "centre_eV": -3.44, "lower_mark_eV": -7.9, "upper_mark_eV": -1.1}}, "states_at_the_fermi_level_per_eV_per_atom": 0.53, "mean_states_per_eV_per_atom_in_ranges_from_the_fermi_level": {"−1.5 to 0 eV": 0.67, "−0.3 to 0 eV": 0.55, "0 to 0.3 eV": 0.47, "0 to 1.5 eV": 0.65}, "shares_at_the_fermi_level_percent": {"Ti 3d": 46, "Nb 4d": 34, "Al 3p": 7, "Ga 4p": 7, "Ga 4s": 1, "the rest": 6}, "states_at_the_fermi_level_per_eV_per_atom_of_its_element": {"Ti 3d": 0.96, "Nb 4d": 0.7, "Ga 4s": 0.011, "Ga 4p": 0.15, "Al 3p": 0.15}}, "structure": {"cell": {"a": 3.9, "b": 4.014, "c": 4.089}, "sites": [["Ti", "1a", 0, 0, 0], ["Nb", "1f", 0.5, 0.5, 0], ["Ga", "1d", 0.5, 0, 0.5], ["Al", "1g", 0, 0.5, 0.5]], "relaxed_in": "r²SCAN", "starting_structure": "a calculated one from the Alexandria database"}, "ground_state": {"method": "r²SCAN", "program": "our DFT code", "energy_above_hull_meV_per_atom": 44, "magnetic_order": "none"}, "notes_on_the_results": {"notes": ["Within 1.5 eV of the Fermi level the density of states, per eV and atom and averaged over about 0.1 eV, is highest (0.96) at the upper end of that range. Within 1.5 eV of the Fermi level it is lowest (0.42) at +0.35 eV."]}, "run_times": {"this_property": ["Our DFT code, r²SCAN single point with density of states (4 atoms, 9×9×9 k-mesh, 4,352-point k-mesh for the density of states): 23 s on 4 vCPUs (AMD EPYC)."]}}